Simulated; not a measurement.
{"material": "amorphous SiO₂/largely crystalline HfO₂ with an oxide layer of 75% P and 25% Ti", "family": "dipole layers between amorphous silica and largely crystalline hafnia", "design": {"dopant": "P", "codopant": "Ti", "share": 25}, "added_cations_1e14_per_cm2": {"P": 5.44, "Ti": 1.81}, "method": "Learned potentials made this structure. NEP89 quenched the two films, and PET-MAD relaxed them, and then, with every mass set to 25 u, melted the middle of the stack at 5000 K, held it at 3200 K for 4.5 ps, cooled it to 1400 K in 9 ps and then to 100 K, and relaxed it. r²SCAN at 500 eV (PAW, Γ point, dipole correction) then relaxed it for up to 12 steps, towards 0.12 eV/Å. Atoms tagged 0 stayed where the potentials put them, and those tagged 2 moved as one body. The undoped stacks' and crystalline oxides' values were calculated beforehand in the DFT code, with the same PAW files. A threshold shift is the vacuum step of a blank, which is the same stack with a layer of HfO₂, less this stack's. Each film's order is measured by the strongest Bragg peak of its outermost 12 cations, which is 1 in a perfect crystal. With only that many atoms, even a glass has a sizeable peak by chance. They are mostly atoms that are held during the melt, so either film can be less ordered nearer the layer. A cell counts only if a chain of bonds to oxygen joins the silica to the hafnia. By our own rule, a bond is within 1.25 times the sum of two covalent radii, or 3.1 Å for Ag, Cd, Hg, Tl, Pb, Bi and Po. This test wasn't applied to the blank's cells, or to those of the check against measurements. In trials with P alone, no chain of bonds joined the silica to the hafnia in 3 of 16 cells. The shift of such a cell is that of two separate faces with the oxide between them, and not of a bonded gate stack.", "check_against_measurements": "This method missed its check: for six elements, differences between mean shifts were 0.32 V off, where 0.25 was allowed and predicting no change gives 0.44. That supports a large change's direction, and not its size. The other quantities are unchecked. No measured shift was compared for P. Measured with Ti alone, in other stacks: about +0.25 V for 1 nm of its oxide (Maeng et al., Applied Physics Letters 96, 082905, 2010).", "limits": "There is no silicon channel, gate metal or fixed charge, and the layer was put at the interface by hand. The potentials have no explicit long-range electrostatics. PET-MAD's energies favour large dipoles more than r²SCAN's do, so it probably exaggerates differences between layers. The slab's free faces can set its gap. The melt's height is fixed by an assumed volume for each oxide, which the added thickness mostly repeats.", "zero_of_the_shifts": "The blank only adds HfO₂ to HfO₂, which should shift nothing, yet its vacuum step lies 0.26 ± 0.05 V from that of the stack with no layer, for an unknown cause. So the zero of these shifts is unsure by about that much, and those from the blank were mostly more negative than the measured ones.", "threshold_shift_of_all_cells_V": {"mean": -0.419, "standard_error": 0.09, "cells": 112, "mean_from_the_stack_with_no_layer": -0.178}, "r2SCAN": {"vacuum_step_hafnia_less_silica_eV": -1.212, "slab_gap_eV": 3.885, "highest_filled_state_shares": {"O": 0.95, "Si": 0.0, "Hf": 0.05, "P": 0.0, "Ti": 0.0}, "lowest_empty_state_shares": {"O": 0.19, "Si": 0.01, "Hf": 0.0, "P": 0.01, "Ti": 0.78}, "threshold_shift_V": -0.61, "largest_force_left_eV_per_angstrom": 0.112, "dopants": {"P": {"effective_coordination_number": 3.96, "oxygen_bond_angstrom": 1.536, "share_of_its_oxygens_on_Si": 0.17, "share_of_its_oxygens_on_Hf": 0.61}, "Ti": {"effective_coordination_number": 4.86, "oxygen_bond_angstrom": 1.896, "share_of_its_oxygens_on_Si": 0.18, "share_of_its_oxygens_on_Hf": 0.45}}, "strongest_Bragg_peak_of_the_outermost": {"Hf": 1.0, "Si": 0.72}, "fewest_bonds_to_cut_to_part_the_films": 4, "Si_O_Si_bridges": 44, "oxygens_on_one_Si": 8, "O_O_bonds": 0}, "structure_from_the_learned_potentials": {"cell_angstrom": [10.5, 10.5, 30.0], "elements": "O O Si O O O O O O Si Si Si Si O O Si O Si O O O Si Si O O Si O O Si O O O O Si O Si Si O O Si O O O O O O O O Si O O O Si O O O O Si Si Si Si O Si Si O O O O O Si O O Hf O O Hf O Hf Hf O O O Hf Hf O O Hf O Hf O Hf O O O Hf O Hf O O O O O Hf O O O O O O O O O O O O O O O O Hf O O Hf Hf O O O Hf O O Hf Hf O O O Hf O O Hf Hf O Hf Hf Hf O P P O O O O O O O Ti O O O P P P O O O O O O O O Ti P", "tags": "110010010100100011101110111010101001111001101001011001010110000100111010212121212121211122222212111112212222111211112111111211222211222212212122111111111111111111111111111", "positions_angstrom": [[0.932, 4.508, 10.857], [4.372, 8.436, 9.934], [0.344, 5.976, 6.249], [9.718, 9.804, 5.437], [3.229, 4.612, 9.643], [4.152, 6.838, 7.935], [7.251, 0.693, 5.321], [8.792, 4.302, 11.248], [0.529, 8.757, 7.556], [6.96, 10.123, 11.418], [0.458, 9.596, 8.928], [3.5, 6.407, 6.508], [5.735, 5.808, 11.781], [6.832, 5.11, 6.799], [0.654, 3.058, 7.98], [5.507, 4.121, 6.667], [6.919, 10.406, 9.813], [9.452, 8.424, 11.139], [7.922, 5.631, 9.174], [6.113, 8.684, 7.941], [2.161, 2.293, 9.987], [4.786, 4.148, 9.605], [8.361, 5.76, 10.723], [4.323, 5.068, 6.052], [0.213, 8.711, 12.101], [1.603, 9.441, 11.751], [5.425, 4.522, 12.721], [5.189, 3.599, 8.175], [0.728, 2.064, 9.278], [5.562, 2.706, 5.795], [7.268, 6.264, 11.794], [8.28, 10.356, 7.525], [7.267, 0.873, 12.405], [6.818, 10.139, 8.208], [4.544, 0.043, 5.405], [2.35, 3.762, 10.675], [4.601, 3.2, 12.224], [5.509, 9.583, 11.923], [9.618, 9.164, 9.702], [5.759, 1.071, 5.958], [3.595, 9.379, 7.556], [4.813, 7.038, 12.198], [5.03, 2.931, 10.664], [9.48, 6.137, 7.178], [3.017, 3.577, 12.141], [8.721, 3.647, 7.529], [3.735, 7.748, 5.546], [1.619, 9.545, 10.12], [0.486, 8.895, 5.922], [10.209, 2.279, 10.583], [9.534, 6.84, 10.854], [1.92, 6.02, 6.726], [4.563, 8.34, 8.36], [0.017, 3.737, 13.136], [1.916, 9.595, 5.477], [5.53, 5.436, 10.21], [0.292, 7.362, 5.352], [4.431, 8.455, 11.54], [8.469, 7.739, 15.884], [8.717, 0.44, 6.053], [3.476, 9.358, 5.927], [0.119, 4.393, 5.77], [10.071, 3.192, 6.764], [10.216, 3.65, 11.503], [9.642, 1.796, 6.052], [0.574, 0.648, 8.552], [2.975, 8.725, 12.143], [1.598, 0.231, 12.824], [4.878, 1.928, 13.126], [8.234, 5.179, 7.666], [8.063, 8.968, 11.723], [5.866, 0.78, 7.555], [6.622, 5.829, 23.152], [8.018, 2.512, 19.899], [4.873, 6.943, 22.861], [4.758, 4.694, 20.439], [6.621, 4.456, 24.624], [1.555, 1.985, 16.274], [1.375, 3.166, 24.252], [1.17, 0.426, 18.976], [3.124, 4.457, 24.623], [6.441, 8.239, 21.063], [8.373, 8.416, 24.248], [10.018, 1.518, 19.193], [1.376, 9.671, 22.665], [3.142, 0.154, 21.146], [8.472, 9.369, 20.544], [8.954, 5.117, 18.852], [3.122, 5.829, 23.149], [3.122, 9.706, 24.624], [10.123, 0.583, 23.148], [10.123, 4.459, 24.625], [3.123, 2.016, 24.679], [6.623, 7.266, 24.677], [1.486, 9.663, 20.406], [1.374, 4.42, 22.668], [8.614, 4.272, 20.517], [10.178, 5.646, 21.059], [4.907, 8.754, 16.377], [7.239, 6.697, 15.476], [6.664, 5.394, 20.832], [8.371, 4.421, 22.669], [8.373, 3.165, 24.251], [1.272, 5.681, 18.944], [10.123, 2.018, 24.676], [3.122, 7.265, 24.674], [4.873, 1.694, 22.861], [10.123, 7.268, 24.676], [9.443, 7.986, 14.656], [5.485, 8.565, 18.831], [7.535, 8.946, 16.5], [8.371, 9.67, 22.664], [1.574, 3.523, 15.033], [8.217, 7.712, 19.387], [8.451, 0.131, 18.927], [10.048, 0.28, 21.029], [8.372, 6.945, 22.86], [3.089, 5.525, 21.11], [6.569, 0.287, 20.776], [3.832, 7.565, 17.758], [4.666, 6.186, 19.171], [2.117, 7.354, 16.793], [0.739, 7.205, 15.314], [6.623, 0.58, 23.151], [0.402, 0.715, 15.057], [10.462, 3.112, 20.374], [10.122, 9.709, 24.617], [1.374, 8.416, 24.248], [4.873, 9.667, 22.667], [1.374, 1.697, 22.861], [10.064, 6.724, 18.9], [1.373, 4.548, 20.503], [4.874, 4.418, 22.666], [6.624, 2.016, 24.677], [6.624, 9.707, 24.623], [4.874, 8.413, 24.25], [0.062, 2.287, 17.454], [8.373, 1.696, 22.86], [3.123, 0.58, 23.152], [6.757, 1.33, 18.898], [1.373, 6.946, 22.859], [4.804, 9.619, 20.504], [10.122, 5.831, 23.152], [4.874, 3.165, 24.25], [10.422, 8.364, 20.161], [0.682, 4.564, 14.318], [6.857, 2.896, 15.99], [3.058, 8.627, 19.503], [4.543, 0.96, 19.232], [7.463, 2.544, 17.328], [2.763, 0.623, 15.121], [10.203, 5.199, 15.294], [6.707, 4.457, 15.954], [5.526, 2.271, 15.639], [6.37, 1.334, 13.963], [7.721, 2.476, 14.765], [4.864, 6.127, 16.424], [9.666, 7.326, 16.972], [3.905, 2.334, 18.932], [6.137, 9.642, 16.274], [6.352, 5.888, 16.485], [3.128, 2.35, 17.646], [3.13, 3.097, 20.063], [6.9, 6.162, 17.852], [5.238, 3.198, 18.965], [6.204, 10.203, 14.838], [6.131, 0.236, 17.308], [1.529, 8.951, 14.587], [1.494, 5.81, 13.886], [6.459, 7.168, 19.565], [1.578, 10.464, 14.396]]}, "structure_after_r2SCAN": {"cell_angstrom": [10.5, 10.5, 30.0], "elements": "O O Si O O O O O O Si Si Si Si O O Si O Si O O O Si Si O O Si O O Si O O O O Si O Si Si O O Si O O O O O O O O Si O O O Si O O O O Si Si Si Si O Si Si O O O O O Si O O Hf O O Hf O Hf Hf O O O Hf Hf O O Hf O Hf O Hf O O O Hf O Hf O O O O O Hf O O O O O O O O O O O O O O O O Hf O O Hf Hf O O O Hf O O Hf Hf O O O Hf O O Hf Hf O Hf Hf Hf O P P O O O O O O O Ti O O O P P P O O O O O O O O Ti P", "tags": "110010010100100011101110111010101001111001101001011001010110000100111010212121212121211122222212111112212222111211112111111211222211222212212122111111111111111111111111111", "positions_angstrom": [[0.851, 4.452, 10.844], [4.376, 8.382, 9.935], [0.344, 5.976, 6.249], [9.718, 9.804, 5.437], [3.181, 4.592, 9.626], [4.152, 6.838, 7.935], [7.251, 0.693, 5.321], [8.73, 4.23, 11.216], [0.529, 8.757, 7.556], [6.941, 10.041, 11.386], [0.458, 9.596, 8.928], [3.5, 6.407, 6.508], [5.72, 5.716, 11.808], [6.832, 5.11, 6.799], [0.654, 3.058, 7.98], [5.507, 4.121, 6.667], [6.909, 10.387, 9.804], [9.427, 8.347, 11.087], [7.874, 5.606, 9.166], [6.113, 8.684, 7.941], [2.124, 2.28, 10.008], [4.736, 4.112, 9.6], [8.319, 5.699, 10.712], [4.323, 5.068, 6.052], [0.199, 8.592, 12.036], [1.591, 9.322, 11.708], [5.41, 4.411, 12.724], [5.189, 3.599, 8.175], [0.715, 2.056, 9.263], [5.562, 2.706, 5.795], [7.249, 6.184, 11.812], [8.28, 10.356, 7.525], [7.232, 0.791, 12.363], [6.818, 10.139, 8.208], [4.544, 0.043, 5.405], [2.298, 3.76, 10.674], [4.538, 3.129, 12.202], [5.49, 9.511, 11.907], [9.616, 9.138, 9.684], [5.759, 1.071, 5.958], [3.595, 9.379, 7.556], [4.812, 6.96, 12.216], [4.952, 2.877, 10.64], [9.48, 6.137, 7.178], [2.977, 3.59, 12.134], [8.721, 3.647, 7.529], [3.735, 7.748, 5.546], [1.626, 9.502, 10.092], [0.486, 8.895, 5.922], [10.138, 2.21, 10.51], [9.502, 6.767, 10.802], [1.92, 6.02, 6.726], [4.563, 8.34, 8.36], [-0.054, 3.486, 13.066], [1.916, 9.595, 5.477], [5.499, 5.372, 10.236], [0.292, 7.362, 5.352], [4.423, 8.364, 11.538], [8.291, 7.369, 15.66], [8.717, 0.44, 6.053], [3.476, 9.358, 5.927], [0.119, 4.393, 5.77], [10.071, 3.192, 6.764], [10.142, 3.549, 11.448], [9.642, 1.796, 6.052], [0.574, 0.648, 8.552], [2.95, 8.596, 12.111], [1.562, 0.077, 12.8], [4.741, 1.799, 13.039], [8.234, 5.179, 7.666], [8.032, 8.876, 11.668], [5.866, 0.78, 7.555], [6.433, 5.304, 22.951], [7.831, 2.018, 19.768], [4.684, 6.418, 22.66], [4.57, 4.235, 20.25], [6.432, 3.931, 24.423], [1.373, 1.715, 16.194], [1.186, 2.641, 24.051], [0.986, -0.038, 18.761], [2.935, 3.932, 24.422], [6.207, 7.739, 20.881], [8.185, 7.891, 24.047], [9.832, 1.05, 19.016], [1.187, 9.146, 22.464], [2.954, -0.34, 20.945], [8.312, 8.898, 20.344], [8.716, 4.648, 18.641], [2.933, 5.304, 22.948], [2.934, 9.181, 24.423], [9.934, 0.058, 22.947], [9.934, 3.934, 24.424], [2.935, 1.491, 24.478], [6.435, 6.741, 24.476], [1.31, 9.183, 20.183], [1.186, 3.895, 22.467], [8.422, 3.799, 20.313], [9.99, 5.167, 20.845], [4.725, 8.343, 16.167], [7.085, 6.303, 15.223], [6.475, 4.91, 20.645], [8.183, 3.896, 22.468], [8.185, 2.64, 24.05], [1.049, 5.146, 18.702], [9.934, 1.492, 24.475], [2.934, 6.74, 24.473], [4.684, 1.169, 22.66], [9.934, 6.744, 24.475], [9.286, 7.649, 14.455], [5.32, 8.108, 18.632], [7.336, 8.568, 16.24], [8.183, 9.145, 22.463], [1.477, 3.274, 14.978], [8.047, 7.216, 19.276], [8.266, -0.343, 18.731], [9.876, -0.216, 20.828], [8.184, 6.42, 22.659], [2.895, 5.059, 20.899], [6.385, -0.214, 20.59], [3.698, 7.128, 17.555], [4.503, 5.709, 18.961], [1.934, 7.004, 16.668], [0.587, 6.941, 15.176], [6.434, 0.055, 22.95], [0.252, 0.466, 14.947], [10.272, 2.64, 20.186], [9.934, 9.184, 24.416], [1.186, 7.891, 24.047], [4.684, 9.142, 22.466], [1.186, 1.172, 22.66], [9.867, 6.234, 18.678], [1.183, 4.072, 20.298], [4.685, 3.893, 22.465], [6.435, 1.491, 24.476], [6.435, 9.182, 24.422], [4.685, 7.888, 24.049], [-0.136, 1.957, 17.348], [8.184, 1.172, 22.659], [2.934, 0.055, 22.951], [6.573, 0.858, 18.746], [1.184, 6.421, 22.658], [4.608, 9.118, 20.313], [9.933, 5.306, 22.951], [4.685, 2.64, 24.049], [10.261, 7.884, 19.917], [0.593, 4.306, 14.252], [6.728, 2.515, 15.907], [2.889, 8.14, 19.315], [4.348, 0.488, 19.054], [7.309, 2.134, 17.243], [2.622, 0.33, 15.128], [10.084, 4.918, 15.205], [6.635, 4.074, 15.841], [5.373, 1.941, 15.565], [6.174, 1.045, 13.855], [7.585, 2.07, 14.699], [4.719, 5.704, 16.186], [9.46, 6.983, 16.788], [3.731, 1.872, 18.798], [5.934, 9.257, 16.061], [6.213, 5.514, 16.26], [2.955, 1.967, 17.52], [2.953, 2.616, 19.931], [6.747, 5.865, 17.614], [5.067, 2.725, 18.828], [5.962, 9.868, 14.648], [5.935, -0.181, 17.128], [1.372, 8.709, 14.495], [1.389, 5.552, 13.802], [6.276, 6.692, 19.39], [1.458, 10.22, 14.345]]}, "notes_on_the_results": {"note": "This is one small cell. Its step scatters from cell to cell by 0.6 to 1.2 V, depending on the layer, so only the mean of many is a prediction. A state's shares are as the DFT code divides it among the atoms, and another division would give other shares. In 32 of the 112 cells in the mean, cutting 3 bonds or fewer would part the two films. The other 80 have a mean shift of −0.44 ± 0.11 V."}, "run_times": ["melt and quench of 2 cells with the learned potential PET-MAD, 64 runs (171 atoms): 2,286 to 6,537 s each on 4 vCPUs (AMD EPYC, Intel Xeon).", "r²SCAN relaxation, 127 runs (171 atoms): 95 to 1,172 s each on 16 vCPUs (AMD EPYC, Intel Xeon).", "HSE06 single point, 3 runs (171 atoms): 509 to 821 s each on 16 vCPUs (AMD EPYC, Intel Xeon)."]}